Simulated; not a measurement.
{"formula": "TiVPd4", "space_group": "Pmmm", "property": "magnetic ground state among collinear orders", "method": {"name": "r²SCAN", "program": "dft", "known_error": "On metals of V to Ni other than oxides and halides in our tests, it told rightly whether a magnet has a net moment or is an antiferromagnet in 82 of 96, made strong magnets' net moments 14% too large on average, and gave moments to 13 of 22 that have no magnetic order. Its competing phases and elements may have used any of our builds. Put on one zero, their energies agreed within 0.13 meV per atom in nine of ten, but about one magnetic run in fifty ended in another state."}, "notes": ["The moments are spins alone, and a site's is that within a sphere whose radius is about 0.4 of its atom's shortest bond.", "A label such as Pd2 counts that element's sites, in the structure's order.", "Plain r²SCAN's moments in the antiferromagnetic metals that we tested were about right where the measured ones are large, but 1 to 2 μB too high where those are about 2 μB or less. Plain r²SCAN also gives moments, small or large, to many metals that have no magnetic order."], "caution": "Some of these results are doubtful; see the notes after them.", "values": {"magnetic_order": "antiferromagnetic", "kind_of_order_is_decided_in_this_method": true, "net_moment_μB_per_formula_unit": 0.0, "site_moments_μB": {"V": [1.73, -1.73], "Pd2": [0.05, -0.05]}, "list_of_orders": [{"order": "the ground state's order (spins opposed in all of the V–V pairs at 2.83 Å, all at 3.72 Å and none at 8.42 Å)", "energy_meV_per_magnetic_atom": -90}, {"order": "spins opposed in all of the V–V pairs at 2.83 Å, all at 3.72 Å and all at 8.42 Å", "energy_meV_per_magnetic_atom": -85}, {"order": "spins opposed in half of the V–V pairs at 2.83 Å, all at 3.72 Å and none at 8.42 Å", "energy_meV_per_magnetic_atom": -51}, {"order": "spins opposed in none of the V–V pairs at 2.83 Å, all at 3.72 Å and all at 8.42 Å", "energy_meV_per_magnetic_atom": -41}, {"order": "parallel spins", "energy_meV_per_magnetic_atom": 0}]}, "structure": {"cell": {"a": 2.832, "b": 3.721, "c": 8.416}, "sites": [["Ti", "1a", 0, 0, 0], ["V", "1h", 0.5, 0.5, 0.5], ["Pd", "2q", 0, 0, 0.3387], ["Pd", "2t", 0.5, 0.5, 0.1629]], "relaxed_in": "r²SCAN", "starting_structure": "a calculated one from the Open Quantum Materials Database"}, "ground_state": {"method": "r²SCAN", "program": "dft", "energy_above_hull_meV_per_atom": 58}, "notes_on_the_results": {"notes": ["By their coarse meshes of k-points, the list's energies can be several meV off.", "Spins are opposed in all of the V–V pairs at 2.83 Å and in all at 3.72 Å. The spins form alternating (110) layers, 2.3 Å apart.", "This is the lowest state found from 21 collinear starts. The list's distances and energies, per V, are from rougher runs with fewer k-points, on one structure close to the final one. With the two compared states relaxed and with the full k-points, this state lies 72 meV per V below parallel spins. The list leaves out further states, from −35 up."]}}